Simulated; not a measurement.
{"formula": "SrCaMnWO6", "space_group": "F-43m", "property": "effective masses", "method": {"name": "r²SCAN+U without spin–orbit coupling or phonons, as the bare bands' conductivity masses, averaged over each edge's carriers at 300 K", "program": "The DFT code and BoltzTraP2 26.3.1"}, "notes": ["The distance to the next band is the least at one k-point, among the states within 0.1 eV of the edge.", "The masses are averaged over magnetic domains.", "Spin–orbit coupling on its heavy atoms can change the masses markedly.", "The moments are held in their order, which a real crystal may have lost at 300 K. Another order, even of nearly the same energy, can halve or double a heavy mass.", "These masses can depend strongly on the U, and with the same U two codes differed by a quarter in one of our tests. Real carriers in such a crystal may hop as small polarons, which are left out.", "The remaining notes are on the crystal's structure and ground state.", "In our tests on oxides of divalent Mn or Ni, the gap in r²SCAN with a U was mostly too narrow, by up to 1.8 eV.", "r²SCAN+U can choose the wrong magnetic order, or give one to a crystal that really has none."], "caution": "Some of these results are doubtful; see the notes after them.", "values": {"electron_mass_mₑ": 2.2, "electron_density_of_states_mass_mₑ": 6.9, "effective_density_of_conduction_states_at_300_K_per_cm3": 4.5e+20, "distance_to_the_next_conduction_band_of_its_spin_eV": 0.02, "hole_mass_mₑ": 9.3, "hole_density_of_states_mass_mₑ": 16, "effective_density_of_valence_states_at_300_K_per_cm3": 1.6e+21, "distance_to_the_next_valence_band_of_its_spin_eV": 0.01}, "structure": {"cell": {"a": 8.003}, "sites": [["Sr", "4a", 0, 0, 0], ["Ca", "4b", 0.5, 0.5, 0.5], ["Mn", "4c", 0.25, 0.25, 0.25], ["W", "4d", 0.75, 0.75, 0.75], ["O", "24g", 0.5117, 0.25, 0.25]], "relaxed_in": "r²SCAN+U (U = 1.7 eV on Mn and 3 eV on W)", "starting_structure": "a calculated one from the Materials Project"}, "ground_state": {"method": "r²SCAN+U", "program": "dft", "energy_above_hull_meV_per_atom": 95, "magnetic_order": "antiferromagnetic"}, "notes_on_the_results": {"notes": ["The magnetic cell is twice as large as the crystal's primitive cell. That folds the bands, so the next band can be the same one, brought from another wavevector."], "on_the_method": {"known_error": "We have no test on magnets or on bands as narrow as its holes', whose masses depend strongly on the functional and the U, and whose real carriers often hop as small polarons."}}, "run_times": {"this_property": ["r²SCAN+U single point with band energies, 6 runs (20 atoms, 256 k-points, spin-polarised): from 36 s (bands at 58 k-points) to 2.3 min (bands at 320 k-points) on 16 vCPUs (AMD EPYC), summing to 7.0 min.", "BoltzTraP2, band interpolation and Boltzmann transport (20 atoms, 16 bands, 515 irreducible k-points): 24 s on 4 vCPUs (AMD EPYC).", "Together these used 1.9 vCPU-hours."]}}